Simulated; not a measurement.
{"formula": "RbAg2InBr6", "space_group": "R3", "property": "refractive index and optical absorption", "method": {"name": "r²SCAN+rVV10 by independent particles, moved to HSE06's gap, without excitons, local fields, phonons or spin–orbit coupling", "program": "dft", "known_error": "In our tests on 54 crystals with direct gaps over 1.2 eV, it missed the refractive index measured below the gap by 3% on average, while Abbe numbers were about a quarter too high, and absorption near the edge was often only half the measured."}, "notes": ["The onsets share the error of HSE06's gap. In our tests on 80 compounds of Cu or Ag, HSE06 missed the measured gap by 0.35 eV on average, and was usually too narrow.", "The remaining notes are on the crystal's structure and ground state.", "r²SCAN+rVV10 puts Cu's and Ag's filled d levels too high, so such a compound's gap is typically 1 to 2 eV too narrow, and can close."], "structure": {"cell": {"a": 7.22, "c": 20.091}, "sites": [["Rb", "3a", 0, 0, 0], ["Ag", "3a", 0, 0, 0.1866], ["Ag", "3a", 0, 0, 0.713], ["In", "3a", 0, 0, 0.5269], ["Br", "9b", 0.012, 0.3214, 0.453], ["Br", "9b", 0.0937, 0.7514, 0.2769]], "relaxed_in": "r²SCAN+rVV10", "starting_structure": "a calculated one from the Alexandria database"}, "values": {"refractive_index_at_long_wavelengths": 1.98, "electronic_permittivity": 3.94, "refractive_index_at_589_nm": 2.07, "refractive_index_at_589_nm_by_polarisation": {"across c": 2.06, "along c": 2.07}, "birefringence_at_long_wavelengths": 0.006, "birefringence_at_589_nm": 0.004, "abbe_number": null, "onset_of_direct_absorption_at_1_per_μm_eV": 2.94, "onset_above_band_gap_eV": 0.62, "onset_of_direct_absorption_at_10_per_μm_eV": 3.68, "direct_absorption_at_589_nm_per_μm": 0, "efficiency_of_an_ideal_solar_cell_0.5_μm_thick_by_direct_absorption_percent": 6.3}, "ground_state": {"method": "r²SCAN+rVV10", "program": "dft", "energy_above_hull_meV_per_atom": 51, "magnetic_order": "none"}, "notes_on_the_results": {"notes": ["Every transition is moved up by 0.78 eV, which makes the least direct gap 2.38 eV, as in HSE06. The band gap in HSE06 is 2.33 eV, and without phonons nothing is absorbed between the two.", "The transition across r²SCAN+rVV10's least direct gap, at Γ, is weak: its Kane energy 2|p|²/m is 0.09 eV, as a mean over polarisations (0.13 across c and 0.00 along c). That is summed over the 2 transitions within about 0.03 eV of the lowest. The first transition at that point whose mean Kane energy is 1 eV or more lies 1.25 eV higher.", "Direct absorption that is under 1 per μm, but can still matter in a thick piece, begins at the least direct gap of 2.38 eV.", "The polarisations' onsets lie close together: their spread, from where one reaches 1 per μm to where all do, is 0.07 eV.", "Up to 9 eV, the mean ε₂, smoothed by 0.1 eV, has peaks of 0.66 at 3.3 eV, 1.5 at 4.0 eV, 4.1 at 7.1 eV and 4.7 at 8.2 eV.", "The mean index rises by 0.0787 from 656 to 486 nm, for an Abbe number of 13.6, which doesn't count, since the crystal absorbs at or near those wavelengths.", "Sunlight (AM1.5G) offers 8.5 mA/cm² above the band gap of 2.33 eV, of which a film 500 nm thick on a mirror, with no reflection at its front, absorbs 3.4 by direct transitions. With only the radiative loss of a perfect absorber with that gap, a film's efficiency would be 6.3%."]}, "run_times": {"this_property": ["HSE06 single point with band energies (10 atoms, 50 k-points, bands at 3 k-points): 53 s on 16 vCPUs (Intel Xeon).", "r²SCAN+rVV10 single point with independent-particle optics (10 atoms, 4×4×4 k-mesh, 105 bands, k·p interpolation between the k-points): 65 s on 4 vCPUs (Intel Xeon).", "r²SCAN+rVV10 single point with independent-particle optics (10 atoms, 4×4×4 k-mesh, 1 k-point for the optics, 20 empty bands): 63 s on 4 vCPUs (Intel Xeon).", "Together these used 23 vCPU-minutes."]}}